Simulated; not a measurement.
{"formula": "Rb2LiCrCl6", "space_group": "P-3m1", "property": "relaxed structure and formation energy", "method": {"name": "r²SCAN+U+rVV10 (U = 1 eV on Cr)", "program": "dft", "known_error": "On oxides and halides with a U in our tests, it missed measured formation enthalpies by 0.03 eV per atom and volumes by 2% on average. Its competing phases and elements may have used any of our builds. Put on one zero, their energies agreed within 0.13 meV per atom in nine of ten, but about one magnetic run in fifty ended in another state."}, "notes": ["A learned potential took the relaxation's first steps, and DFT finished it. No distortion of lower symmetry was looked for, except any that an order of spins or orbitals brings, so the crystal may be unstable against one.", "The hull is built from a list of measured and predicted phases of these elements, in the same method. Most of those were relaxed by a learned potential and then loosely by DFT, which in a few left the potential's cell as it was.", "The energies of the metals with a U, and of O₂, F₂ and Cl₂, each have a shift that is fitted to measured formation enthalpies.", "The formation energy is relative to bcc Rb, bcc Li, Cr's fitted energy and Cl₂'s fitted energy.", "Our list of phases has no other structure of this formula, so none was compared.", "Its gap is called direct or indirect in the zone of the magnetic cell, which is twice as large as the crystal's primitive cell and folds its bands.", "In our tests on five chlorides and bromides, the gap in r²SCAN with a U was up to 1.5 eV too narrow.", "r²SCAN+U+rVV10 can choose the wrong magnetic order, or give one to a crystal that really has none."], "structure": {"cell": {"a": 6.897, "c": 5.929}, "sites": [["Rb", "2d", "1/3", "2/3", 0.2567], ["Li", "1a", 0, 0, 0], ["Cr", "1b", 0, 0, 0.5], ["Cl", "6i", 0.1602, 0.8398, 0.7326]], "relaxed_in": "r²SCAN+U+rVV10 (U = 1 eV on Cr)", "before_relaxation": {"source": "a calculated one, made by putting other elements into a structure from the Materials Project or the Crystallography Open Database and relaxing it with the learned potential PET-OMat", "space_group": "P-3m1", "cell": {"a": 7.126, "c": 6.079}, "sites": [["Rb", "2d", "1/3", "2/3", 0.2763], ["Li", "1a", 0, 0, 0], ["Cr", "1b", 0, 0, 0.5], ["Cl", "6i", 0.1551, 0.8449, 0.7289]]}}, "values": {"formation_energy_eV_per_atom": -1.949, "energy_above_hull_meV_per_atom": 0, "band_gap_eV": 3.04, "gap_is_direct": false, "least_direct_gap_eV": 3.07, "density_g_per_cm3": 3.01, "volume_Å3_per_atom": 24.43, "magnetic_order": "antiferromagnetic", "kind_of_order_is_decided_in_this_method": true, "net_moment_μB_per_formula_unit": 0.0, "dimensions_of_bonding": 3, "is_polar": false, "nearest_neighbours_Å": {"Cr–Cl": 2.36, "Li–Cl": 2.49, "Rb–Cl": 3.45}, "neighbours": {"Rb": "12 Cl (6 at 3.45, 3 at 3.50 and 3 at 3.73 Å) [RbCl₁₂ anticuboctahedron]", "Li": "6 Cl at 2.49 Å [LiCl₆ octahedron, angles 84 to 96°]", "Cr": "6 Cl at 2.36 Å [CrCl₆ octahedron]", "Cl": "1 Cr at 2.36 Å, 1 Li at 2.49 Å and 4 Rb (2 at 3.45, 1 at 3.50 and 1 at 3.73 Å)"}, "shortest_distances_of_other_pairs_Å": {"Li–Cr": 2.96}, "lowest_mixture_of_other_formulas": [{"formula": "Rb3Cr2Cl9", "space_group": "P6_3/mmc", "share_of_atoms": 0.7, "formation_energy_eV_per_atom": -1.846, "structure_is_by_analogy": true}, {"formula": "RbLiCl2", "space_group": "Cmcm", "share_of_atoms": 0.2, "formation_energy_eV_per_atom": -2.152, "structure_is_from": "the Materials Project"}, {"formula": "LiCl", "space_group": "Fm-3m", "share_of_atoms": 0.1, "formation_energy_eV_per_atom": -2.07, "structure_is_from": "the Materials Project"}], "energy_above_that_mixture_meV_per_atom": -19}, "notes_on_the_results": {"notes": ["Through its 6 Cl, Li shares faces with 2 Cr. Through its 6 Cl, Cr shares faces with 2 Li. That count leaves out Rb.", "The relaxed crystal is itself among the listed phases, one from Alexandria.", "Occupations of the d shells' natural orbitals, out of 1 for each spin, with U = 1 eV on Cr: Cr, majority 0.99 × 3, 0.37 × 2 and minority 0.26 × 2, 0.09, 0.08 × 2."]}, "run_times": {"relaxation_and_ground_state": ["r²SCAN+U+rVV10 single point, 3 runs (spin-polarised): from 15 s (10 atoms, 48 k-points, light settings) to 28 s (20 atoms, 24 k-points, light settings) on 4 vCPUs (Intel Xeon), summing to 67 s.", "r²SCAN+U+rVV10 single point, 5 runs (spin-polarised): from 7 s (10 atoms, 180 k-points) to 36 s (20 atoms, 144 k-points) on 16 vCPUs, summing to 83 s.", "r²SCAN+U+rVV10 relaxation (10 atoms, 48 k-points, spin-polarised, 6 steps): 13 s on 16 vCPUs (Intel Xeon).", "r²SCAN+U+rVV10 single point (10 atoms, 48 k-points, light settings): 16 s on 4 vCPUs (Intel Xeon).", "r²SCAN+U+rVV10 single point with band energies, 2 runs (20 atoms, 144 k-points, spin-polarised): 33 s (bands at 32 k-points) and 48 s (bands at 67 k-points) on 16 vCPUs (Intel Xeon).", "Together these used 53 vCPU-minutes."]}}